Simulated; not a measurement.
{"series": "Te on As's site in different crystals", "what_changes": "the host, in order of its band gap", "about": "These values are gathered from the members' own records, and the series may have further members that aren't given here. A pair of members is compared in the methods that have both. The methods disagree on it if two put it in opposite orders, each by more than any stated margin, and it's otherwise too close to tell if one is within that margin. Signs are counted likewise. A percentage is null where the mean size is within the margin. Agreement between methods doesn't show that they're right.", "quantities": [{"quantity": "the donor level, at which it stops being positive, in eV below the conduction-band bottom", "methods_and_checks": ["Each member is one guest atom in a supercell at one k-point, corrected for the cell's size, and usually by a larger cell in r²SCAN, which in narrow gaps has four. With VASP its structures were searched for in PBEsol and relaxed in r²SCAN, with rVV10 where that is named. The hybrids HSE06 and DD-RSH-CAM, in our DFT code, start mainly from those and from each other's, and r²SCAN's levels are set against HSE06's band edges, so the three aren't independent. Spin–orbit coupling is left out. Where an element has several sites, members may be on different ones. A value that isn't settled is left out, and the members' own records have further doubts. On 104 measured levels r²SCAN was 14% of the gap off on average, which passed our mark. It missed on 3d metals on a site and in Ge. On 105 measured levels HSE06 was 13% of the gap off on average, which passed our mark. It missed on 3d metals on a site, on interstitials and in Ge. On 98 measured levels DD-RSH-CAM was 16% of the gap off on average, which passed our mark. It missed on 3d metals on a site, on interstitials, in Ge, on single acceptors, on interstitial hydrogen and on 3d metals. The tests of the method as it's run here weren't blind: the calculation, and our rules for which values count, were refined after results on those cases had been seen, though nothing was fitted to them. In earlier blind tests against measurement, all three passed our mark on hydrogen and missed it on single donors, and r²SCAN passed it on 3d metals and missed it on single acceptors. A level in the gap is never negative, so the tally of signs says nothing here."], "members": [{"member": "InAs (F-43m)", "note": "A hydrogen-like model gives it in each method.", "r²SCAN+rVV10": 0.0, "HSE06": 0.0, "DD-RSH-CAM": 0.0}, {"member": "In3AlAs4 (P-43m)", "note": "A hydrogen-like model gives it in each method.", "r²SCAN+rVV10": 0.0, "HSE06": 0.0, "DD-RSH-CAM": 0.0}, {"member": "GaAs (F-43m)", "note": "A hydrogen-like model gives it in each method.", "r²SCAN": 0.01, "HSE06": 0.0, "DD-RSH-CAM": 0.0}, {"member": "Al2SbAs (P-4m2)", "note": "A hydrogen-like model gives it in each method.", "r²SCAN+rVV10": 0.02, "HSE06": 0.02, "DD-RSH-CAM": 0.02}, {"member": "Ga7AlAs8 (F-43m)", "note": "A hydrogen-like model gives it in each method.", "r²SCAN": 0.01, "HSE06": 0.0, "DD-RSH-CAM": 0.0}, {"member": "Al4Sb3As (P-43m)", "note": "A hydrogen-like model gives it in each method.", "r²SCAN+rVV10": 0.02, "HSE06": 0.02, "DD-RSH-CAM": 0.02}, {"member": "Ga3AlAs4 (P-43m)", "note": "A hydrogen-like model gives it in each method.", "r²SCAN": 0.01, "HSE06": 0.0, "DD-RSH-CAM": 0.0}, {"member": "BAs (F-43m)", "note": "A hydrogen-like model gives it in each method.", "r²SCAN": 0.05, "HSE06": 0.05, "DD-RSH-CAM": 0.05}, {"member": "Al8SbAs7 (F-43m)", "note": "A hydrogen-like model gives it in each method.", "r²SCAN": 0.03, "HSE06": 0.03, "DD-RSH-CAM": 0.03}, {"member": "GaAlAs2 (P-4m2)", "note": "A hydrogen-like model gives it in each method.", "r²SCAN": 0.02, "HSE06": 0.02, "DD-RSH-CAM": 0.02}, {"member": "AlAs (F-43m)", "note": "A hydrogen-like model gives it in each method.", "r²SCAN": 0.04, "HSE06": 0.04, "DD-RSH-CAM": 0.04}, {"member": "InAl3As4 (P-43m)", "note": "It is (+1/−1) in DD-RSH-CAM. A hydrogen-like model gives it in r²SCAN and HSE06.", "r²SCAN": 0.05, "HSE06": 0.06, "DD-RSH-CAM": 0.06}], "agreement": {"margin": 0.05, "all methods": {"on_each_member's_sign": {"agree": 0, "disagree": 0, "too_close_to_tell": 12}, "on_each_pair's_order": {"agree": 2, "disagree": 0, "too_close_to_tell": 64}}, "DD-RSH-CAM against HSE06": {"on_each_member's_sign": {"agree": 1, "disagree": 0, "too_close_to_tell": 11}, "on_each_pair's_order": {"agree": 5, "disagree": 0, "too_close_to_tell": 61}, "mean_difference": 0.0, "mean_absolute_difference_as_percent_of_the_mean_size": null, "mean_absolute_difference_in_changes_between_members_as_percent_of_their_mean_size": null}, "r²SCAN against HSE06": {"on_each_member's_sign": {"agree": 0, "disagree": 0, "too_close_to_tell": 8}, "on_each_pair's_order": {"agree": 0, "disagree": 0, "too_close_to_tell": 28}, "mean_difference": 0.0025, "mean_absolute_difference_as_percent_of_the_mean_size": null, "mean_absolute_difference_in_changes_between_members_as_percent_of_their_mean_size": null}, "r²SCAN+rVV10 against HSE06": {"on_each_member's_sign": {"agree": 0, "disagree": 0, "too_close_to_tell": 4}, "on_each_pair's_order": {"agree": 0, "disagree": 0, "too_close_to_tell": 6}, "mean_difference": 0.0, "mean_absolute_difference_as_percent_of_the_mean_size": null, "mean_absolute_difference_in_changes_between_members_as_percent_of_their_mean_size": null}}}, {"quantity": "formation energy from the elements at 0 K, with the Fermi level in mid-gap, in eV", "methods_and_checks": ["The guest comes from its element at 0 K, and any atom that it replaces returns to its own, so no compound limits their chemical potentials. The Fermi level is in the middle of HSE06's gap, and each method has its own lowest charge there. The elements have r²SCAN's structures and magnetic orders in each method, but for weak moments and moves worth under 0.05 eV, and any change that r²SCAN found in a larger supercell is added in each. Unless it's noted otherwise, the r²SCAN and rev-vdW-DF2 values are VASP's, shifted by our DFT code's difference from it on single points in r²SCAN. The HSE06 value comes from the same code and supercells as its levels, with no dispersion forces. The rev-vdW-DF2 value comes from single points in VASP on r²SCAN's structures and spins, at each charge within 0.5 eV of the lowest in r²SCAN. HSE06's and rev-vdW-DF2's formation energies haven't been checked against measurements."], "members": [{"member": "InAs (F-43m)", "r²SCAN+rVV10": -0.41, "HSE06": -0.46, "rev-vdW-DF2": -0.29}, {"member": "In3AlAs4 (P-43m)", "r²SCAN+rVV10": -0.13, "HSE06": -0.18, "rev-vdW-DF2": -0.02}, {"member": "GaAs (F-43m)", "r²SCAN": 0.48, "HSE06": 0.39, "rev-vdW-DF2": 0.56}, {"member": "Al2SbAs (P-4m2)", "r²SCAN+rVV10": 0.24, "HSE06": 0.23, "rev-vdW-DF2": 0.33}, {"member": "Ga7AlAs8 (F-43m)", "r²SCAN": 0.46, "HSE06": 0.38, "rev-vdW-DF2": 0.54}, {"member": "Al4Sb3As (P-43m)", "r²SCAN+rVV10": 0.27, "HSE06": 0.27, "rev-vdW-DF2": 0.37}, {"member": "Ga3AlAs4 (P-43m)", "r²SCAN": 0.52, "HSE06": 0.43, "rev-vdW-DF2": 0.6}, {"member": "BAs (F-43m)", "r²SCAN": 2.28, "HSE06": 2.18, "rev-vdW-DF2": 2.31}, {"member": "Al8SbAs7 (F-43m)", "r²SCAN": 0.35, "HSE06": 0.31, "rev-vdW-DF2": 0.44}, {"member": "GaAlAs2 (P-4m2)", "r²SCAN": 0.5, "HSE06": 0.42, "rev-vdW-DF2": 0.58}, {"member": "AlAs (F-43m)", "r²SCAN": 0.44, "HSE06": 0.38, "rev-vdW-DF2": 0.52}, {"member": "InAl3As4 (P-43m)", "r²SCAN": 0.45, "HSE06": 0.38, "rev-vdW-DF2": 0.54}], "agreement": {"margin": 0.1, "all methods": {"on_each_member's_sign": {"agree": 11, "disagree": 0, "too_close_to_tell": 1}, "on_each_pair's_order": {"agree": 44, "disagree": 0, "too_close_to_tell": 22}}, "rev-vdW-DF2 against HSE06": {"on_each_member's_sign": {"agree": 11, "disagree": 0, "too_close_to_tell": 1}, "on_each_pair's_order": {"agree": 44, "disagree": 0, "too_close_to_tell": 22}, "mean_difference": 0.146, "mean_absolute_difference_as_percent_of_the_mean_size": 29.1, "mean_absolute_difference_in_changes_between_members_as_percent_of_their_mean_size": 5.2}, "r²SCAN against HSE06": {"on_each_member's_sign": {"agree": 8, "disagree": 0}, "on_each_pair's_order": {"agree": 9, "disagree": 0, "too_close_to_tell": 19}, "mean_difference": 0.0762, "mean_absolute_difference_as_percent_of_the_mean_size": 12.5, "mean_absolute_difference_in_changes_between_members_as_percent_of_their_mean_size": 4.7}, "r²SCAN+rVV10 against HSE06": {"on_each_member's_sign": {"agree": 4, "disagree": 0}, "on_each_pair's_order": {"agree": 5, "disagree": 0, "too_close_to_tell": 1}, "mean_difference": 0.0275, "mean_absolute_difference_as_percent_of_the_mean_size": 9.6, "mean_absolute_difference_in_changes_between_members_as_percent_of_their_mean_size": 7.3}}}]}